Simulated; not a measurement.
{"material": "amorphous SiO₂/largely crystalline HfO₂ with an oxide layer of Sr", "family": "dipole layers between amorphous silica and largely crystalline hafnia", "design": {"dopant": "Sr", "codopant": null, "share": 50}, "added_cations_1e14_per_cm2": {"Sr": 7.26}, "method": "Learned potentials made this structure. NEP89 quenched the two films, and PET-MAD relaxed them, and then, with every mass set to 25 u, melted the middle of the stack at 5000 K, held it at 3200 K for 4.5 ps, cooled it to 1400 K in 9 ps and then to 100 K, and relaxed it. r²SCAN at 500 eV (PAW, Γ point, dipole correction) then relaxed it for up to 12 steps, towards 0.12 eV/Å. Atoms tagged 0 stayed where the potentials put them, and those tagged 2 moved as one body. The undoped stacks' and crystalline oxides' values were calculated beforehand in the DFT code, with the same PAW files. A threshold shift is the vacuum step of a blank, which is the same stack with a layer of HfO₂, less this stack's.", "check_against_measurements": "This method missed its check: for six elements, differences between mean shifts were 0.32 V off, where 0.25 was allowed and predicting no change gives 0.44. That supports a large change's direction, and not its size. The other quantities are unchecked. Measured with Sr alone, in other stacks: the most negative of five caps of unknown dose (Kirsch et al., Applied Physics Letters, 2008), whose shifts were 0.25 to 0.6 V in size (Sivasubramani et al., VLSI Symposium 2007).", "limits": "There is no silicon channel, gate metal or fixed charge, and the layer was put at the interface by hand. The potentials have no explicit long-range electrostatics. PET-MAD's energies favour large dipoles more than r²SCAN's do, so it probably exaggerates differences between layers. The slab's free faces can set its gap. The melt's height is fixed by an assumed volume for each oxide, which the added thickness mostly repeats.", "note": "This is one small glass. Its step scatters from glass to glass by 0.6 to 1.2 V, depending on the layer, so only the mean of many is a prediction. A state's shares are as the DFT code divides it among the atoms, and another division would give other shares.", "zero_of_the_shifts": "The blank only adds HfO₂ to HfO₂, which should shift nothing, yet its vacuum step lies 0.26 ± 0.05 V from that of the stack with no layer, for an unknown cause. So the zero of these shifts is unsure by about that much, and those from the blank were mostly more negative than the measured ones.", "threshold_shift_of_all_cells_V": {"mean": -1.185, "standard_error": 0.085, "cells": 127, "mean_from_the_stack_with_no_layer": -0.909}, "r2SCAN": {"vacuum_step_hafnia_less_silica_eV": -1.75, "slab_gap_eV": 3.221, "highest_filled_state_shares": {"O": 0.93, "Si": 0.0, "Hf": 0.0, "Sr": 0.06}, "lowest_empty_state_shares": {"O": 0.4, "Si": 0.0, "Hf": 0.6, "Sr": 0.0}, "threshold_shift_V": 0.865, "largest_force_left_eV_per_angstrom": 0.081, "dopants": {"Sr": {"effective_coordination_number": 5.01, "oxygen_bond_angstrom": 2.497, "share_of_its_oxygens_on_Si": 0.42, "share_of_its_oxygens_on_Hf": 0.55}}, "Si_O_Si_bridges": 44, "oxygens_on_one_Si": 8, "O_O_bonds": 0}, "structure_from_the_learned_potentials": {"cell_angstrom": [10.5, 10.5, 29.0], "elements": "O Si O O O O Si O O O Si O O Si O O Si Si Si O O Si O O O Si Si O Si O O O Si O O Si Si O O Si O Si O Si O O O O Si Si O O Si O O Si O O Si O O O O O O O Si O O O Si O O O Hf O O O O O Hf O O Hf O O Hf O O O Hf O O O Hf O O O Hf O Hf O O O O O O O O O O O Hf O O Hf Hf Hf O O Hf O O Hf Hf Hf Hf Hf Hf Hf O O O Hf Hf Hf O O O O O O Hf O Sr Sr O O Sr O Sr Sr Sr Sr O O O O O Sr", "tags": "0100100010110011011101001011001101001001100010000001001000010111011011111122122211121122122121122121112221121222221121222221212221111111211112121111111111111111", "positions_angstrom": [[7.891, 5.193, 6.365], [9.354, 1.426, 10.471], [6.822, 0.282, 8.094], [1.609, 0.13, 8.045], [1.74, 1.514, 10.386], [0.536, 1.276, 5.924], [8.693, 3.921, 7.029], [8.406, 7.182, 8.066], [3.572, 9.041, 11.969], [0.491, 7.145, 7.958], [8.368, 5.024, 10.0], [7.864, 1.881, 9.882], [2.058, 3.404, 5.415], [9.74, 7.282, 9.005], [9.689, 6.083, 10.092], [7.103, 8.941, 9.959], [4.563, 2.6, 8.303], [2.41, 7.867, 11.758], [3.615, 4.033, 10.625], [6.979, 5.851, 9.936], [5.439, 8.671, 7.798], [8.527, 9.073, 10.712], [3.94, 5.146, 5.276], [1.858, 6.798, 5.685], [2.827, 5.103, 9.73], [4.308, 0.776, 5.975], [5.758, 6.115, 10.983], [2.786, 6.593, 12.678], [6.03, 9.64, 8.948], [7.02, 7.79, 5.892], [5.881, 10.371, 12.44], [3.74, 1.148, 11.944], [7.302, 1.797, 8.361], [9.723, 8.737, 9.657], [4.41, 7.724, 5.53], [0.564, 7.515, 6.362], [9.994, 7.864, 12.927], [9.622, 7.086, 5.734], [4.414, 2.258, 5.226], [2.285, 1.854, 11.917], [8.871, 0.051, 11.241], [1.221, 1.483, 8.847], [6.127, 2.892, 8.401], [3.434, 6.524, 6.012], [4.995, 4.605, 11.266], [3.928, 3.719, 7.349], [5.436, 10.142, 5.617], [4.317, 1.161, 7.566], [8.194, 6.815, 6.486], [3.628, 3.622, 5.76], [8.135, 2.38, 7.077], [5.898, 6.682, 12.458], [0.884, 2.815, 6.344], [3.536, 6.479, 7.622], [10.119, 1.321, 9.057], [1.424, 10.497, 6.423], [8.848, 4.271, 8.59], [2.868, 0.084, 5.687], [5.616, 8.594, 6.181], [8.349, 4.262, 11.368], [0.703, 9.109, 6.104], [0.914, 8.419, 12.238], [2.645, 3.519, 11.824], [4.874, 10.226, 9.929], [10.112, 3.799, 6.256], [3.953, 2.721, 9.76], [3.326, 6.594, 9.256], [1.507, 2.741, 7.86], [4.742, 6.896, 9.974], [8.714, 8.004, 11.901], [4.561, 10.305, 11.544], [2.316, 7.58, 10.102], [8.716, 1.496, 14.924], [6.851, 3.279, 17.173], [10.16, 0.58, 22.244], [8.412, 9.964, 21.958], [0.235, 8.693, 19.171], [6.66, 9.642, 23.769], [8.411, 7.241, 21.766], [8.408, 1.991, 21.758], [8.076, 3.239, 15.702], [8.43, 1.056, 17.994], [6.722, 3.306, 19.887], [4.909, 8.495, 23.347], [3.486, 8.436, 15.488], [8.615, 9.131, 17.436], [1.409, 8.497, 23.35], [1.408, 4.718, 21.96], [5.043, 0.77, 17.961], [4.909, 9.965, 21.955], [8.409, 3.242, 23.344], [4.487, 3.633, 18.603], [8.41, 4.716, 21.958], [8.329, 5.453, 18.077], [10.274, 4.835, 18.18], [3.161, 1.95, 23.714], [3.164, 7.201, 23.722], [10.374, 5.986, 20.002], [6.66, 5.83, 22.249], [3.145, 1.276, 20.097], [10.166, 10.296, 18.208], [1.342, 0.992, 18.036], [4.907, 4.717, 21.959], [6.656, 7.202, 23.717], [6.658, 1.95, 23.712], [3.16, 5.959, 20.068], [9.923, 3.292, 19.412], [4.906, 7.242, 21.762], [6.156, 8.63, 18.876], [4.907, 1.991, 21.758], [10.156, 1.948, 23.717], [1.409, 9.966, 21.957], [3.159, 0.58, 22.243], [1.406, 7.244, 21.768], [3.164, 8.414, 19.207], [8.319, 2.122, 19.715], [8.411, 8.494, 23.348], [3.182, 4.976, 17.758], [3.158, 9.643, 23.77], [1.406, 1.993, 21.76], [4.908, 3.242, 23.344], [10.161, 9.641, 23.773], [10.157, 7.199, 23.726], [1.516, 7.247, 19.63], [10.159, 5.832, 22.252], [1.33, 2.15, 19.612], [1.408, 3.244, 23.346], [6.661, 0.579, 22.242], [3.158, 5.832, 22.251], [8.779, 10.033, 15.471], [1.4, 6.23, 17.79], [4.941, 6.12, 17.951], [6.714, 0.723, 20.05], [6.437, 4.748, 18.494], [4.822, 7.327, 19.619], [4.988, 1.962, 19.573], [6.658, 4.39, 23.772], [6.474, 6.063, 20.119], [10.302, 6.409, 13.499], [6.75, 9.942, 15.868], [1.69, 3.715, 18.403], [10.159, 4.389, 23.774], [6.751, 10.218, 17.862], [3.157, 4.39, 23.774], [0.862, 2.042, 15.512], [5.349, 8.624, 14.033], [9.892, 2.318, 11.633], [10.132, 0.844, 20.095], [4.721, 4.925, 13.808], [1.524, 1.755, 13.292], [8.417, 7.52, 19.372], [1.818, 6.891, 15.021], [3.161, 9.837, 17.286], [7.378, 2.205, 12.45], [9.909, 3.934, 16.333], [9.477, 8.837, 14.136], [0.115, 10.32, 16.238], [6.937, 3.805, 14.264], [3.162, 4.828, 15.838], [0.199, 4.585, 11.987]]}, "structure_after_r2SCAN": {"cell_angstrom": [10.5, 10.5, 29.0], "elements": "O Si O O O O Si O O O Si O O Si O O Si Si Si O O Si O O O Si Si O Si O O O Si O O Si Si O O Si O Si O Si O O O O Si Si O O Si O O Si O O Si O O O O O O O Si O O O Si O O O Hf O O O O O Hf O O Hf O O Hf O O O Hf O O O Hf O O O Hf O Hf O O O O O O O O O O O Hf O O Hf Hf Hf O O Hf O O Hf Hf Hf Hf Hf Hf Hf O O O Hf Hf Hf O O O O O O Hf O Sr Sr O O Sr O Sr Sr Sr Sr O O O O O Sr", "tags": "0100100010110011011101001011001101001001100010000001001000010111011011111122122211121122122121122121112221121222221121222221212221111111211112121111111111111111", "positions_angstrom": [[7.891, 5.193, 6.365], [9.334, 1.409, 10.482], [6.822, 0.282, 8.094], [1.609, 0.13, 8.045], [1.772, 1.528, 10.37], [0.536, 1.276, 5.924], [8.693, 3.921, 7.029], [8.406, 7.182, 8.066], [3.581, 9.07, 11.929], [0.491, 7.145, 7.958], [8.376, 5.027, 9.986], [7.857, 1.876, 9.884], [2.058, 3.404, 5.415], [9.74, 7.282, 9.005], [9.699, 6.08, 10.085], [7.091, 8.924, 9.954], [4.563, 2.6, 8.303], [2.45, 7.882, 11.677], [3.629, 4.059, 10.607], [6.986, 5.837, 9.857], [5.439, 8.671, 7.798], [8.519, 9.065, 10.691], [3.94, 5.146, 5.276], [1.858, 6.798, 5.685], [2.821, 5.127, 9.732], [4.308, 0.776, 5.975], [5.789, 6.121, 10.91], [2.846, 6.588, 12.551], [6.03, 9.64, 8.948], [7.02, 7.79, 5.892], [5.927, 10.371, 12.373], [3.809, 1.18, 11.922], [7.302, 1.797, 8.361], [9.719, 8.746, 9.638], [4.41, 7.724, 5.53], [0.564, 7.515, 6.362], [10.029, 7.796, 12.816], [9.622, 7.086, 5.734], [4.414, 2.258, 5.226], [2.346, 1.86, 11.881], [8.86, 0.031, 11.244], [1.221, 1.483, 8.847], [6.127, 2.892, 8.401], [3.434, 6.524, 6.012], [5.025, 4.621, 11.22], [3.928, 3.719, 7.349], [5.436, 10.142, 5.617], [4.317, 1.161, 7.566], [8.194, 6.815, 6.486], [3.628, 3.622, 5.76], [8.135, 2.38, 7.077], [5.974, 6.701, 12.37], [0.884, 2.815, 6.344], [3.536, 6.479, 7.622], [10.124, 1.314, 9.08], [1.424, 10.497, 6.423], [8.848, 4.271, 8.59], [2.868, 0.084, 5.687], [5.616, 8.594, 6.181], [8.335, 4.281, 11.362], [0.703, 9.109, 6.104], [0.943, 8.383, 12.159], [2.684, 3.528, 11.815], [4.866, 10.245, 9.899], [10.112, 3.799, 6.256], [3.957, 2.739, 9.756], [3.332, 6.609, 9.233], [1.507, 2.741, 7.86], [4.753, 6.906, 9.938], [8.71, 7.969, 11.853], [4.588, 10.317, 11.513], [2.341, 7.636, 10.029], [8.614, 1.589, 14.615], [7.311, 3.071, 17.349], [10.27, 0.643, 21.853], [8.522, 10.027, 21.566], [0.346, 8.73, 18.809], [6.77, 9.705, 23.378], [8.521, 7.303, 21.374], [8.518, 2.053, 21.367], [8.206, 3.241, 15.599], [8.59, 1.012, 17.656], [6.739, 3.425, 19.737], [5.019, 8.557, 22.955], [3.632, 8.282, 15.331], [8.76, 9.155, 17.075], [1.518, 8.559, 22.959], [1.518, 4.78, 21.569], [5.148, 0.8, 17.593], [5.019, 10.028, 21.564], [8.519, 3.304, 22.953], [4.648, 3.646, 18.135], [8.52, 4.778, 21.567], [8.412, 5.486, 17.688], [10.378, 4.896, 17.862], [3.27, 2.012, 23.322], [3.274, 7.263, 23.331], [10.47, 6.049, 19.639], [6.769, 5.892, 21.858], [3.262, 1.34, 19.726], [10.297, 10.356, 17.854], [1.514, 1.018, 17.716], [5.017, 4.78, 21.568], [6.766, 7.264, 23.326], [6.768, 2.012, 23.321], [3.272, 5.995, 19.668], [10.027, 3.35, 19.074], [5.015, 7.304, 21.371], [6.279, 8.672, 18.53], [5.017, 2.053, 21.367], [10.266, 2.011, 23.326], [1.519, 10.028, 21.566], [3.269, 0.643, 21.852], [1.516, 7.306, 21.376], [3.275, 8.478, 18.872], [8.342, 2.26, 19.264], [8.521, 8.556, 22.957], [3.28, 5.021, 17.463], [3.268, 9.705, 23.379], [1.516, 2.056, 21.369], [5.018, 3.304, 22.953], [10.271, 9.703, 23.382], [10.266, 7.261, 23.335], [1.624, 7.318, 19.263], [10.269, 5.894, 21.861], [1.412, 2.188, 19.272], [1.517, 3.306, 22.955], [6.771, 0.641, 21.851], [3.268, 5.894, 21.86], [8.88, 10.129, 15.17], [1.494, 6.28, 17.449], [5.066, 6.145, 17.598], [6.822, 0.804, 19.644], [6.54, 4.785, 18.245], [4.932, 7.392, 19.235], [5.094, 2.009, 19.196], [6.768, 4.452, 23.38], [6.601, 6.141, 19.747], [10.33, 6.336, 13.367], [6.838, 9.988, 15.57], [1.794, 3.749, 18.06], [10.268, 4.452, 23.383], [6.871, 10.271, 17.534], [3.267, 4.452, 23.382], [1.259, 2.285, 15.451], [5.507, 8.584, 13.915], [9.87, 2.305, 11.637], [10.244, 0.911, 19.711], [4.735, 5.047, 13.718], [1.575, 1.723, 13.238], [8.535, 7.577, 18.98], [1.822, 6.912, 14.831], [3.288, 9.885, 16.929], [7.32, 2.278, 12.439], [10.065, 3.965, 16.035], [9.599, 8.757, 14.049], [0.192, 10.538, 15.888], [6.877, 3.909, 14.397], [3.105, 4.741, 15.568], [0.239, 4.522, 11.903]]}, "run_times": ["melt and quench of 2 cells with the learned potential PET-MAD, 64 runs (160 atoms): 2,060 to 5,392 s each on 4 vCPUs (AMD EPYC, Intel Xeon).", "r²SCAN relaxation, 127 runs (160 atoms): 83 to 706 s each on 16 vCPUs (AMD EPYC, Intel Xeon).", "HSE06 single point, 4 runs (160 atoms): 406 to 810 s each on 16 vCPUs (AMD EPYC, Intel Xeon)."]}